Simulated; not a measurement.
{"material": "amorphous Hf₅₀Ti₅₀ oxide", "family": "amorphous high-κ oxides", "design": {"base": "Ti", "second": "Hf", "second_percent": 50, "third": null, "third_percent": 0, "fourth": null, "fourth_percent": 0, "nitrogen": 0}, "nominal_atomic_percent": {"Hf": 16.67, "O": 66.67, "Ti": 16.67}, "method": "One cell of this glass, which learned potentials quenched from the melt and DFT then relaxed. One cell's values scatter about the glass's. Springs kept the hot anions from pairing. So fast a quench leaves more disorder than a real glass has, and the composition may really crystallise or unmix. VASP then calculated the cells in r²SCAN+rVV10 at one k-point, without spin. A cell counts as relaxed if no force is over 0.15 eV/Å. A learned potential proposes how the ions follow a strain or a field, and directions in which it slides are pinned. That can leave one cell's modulus a fifth too high. The moduli are Voigt's averages, an upper bound. Neighbours are counted within 1.32 times the cation's usual distance to its three nearest anions, and their means are over the cations. The mean bond length averages each kind of bond's median. The formation energy is from the elements' crystals and molecules, whose runs had their own cutoff and k-meshes, with no correction. The electrons' responses are plain r²SCAN's. The spectrum is of independent electrons on a finer mesh, with the empty bands raised by HSE06's shift. Tauc's line is fitted where α is 30,000 to 200,000 per cm, and no gap is given where it ends well below the cells' lowest transitions. The index is at 633 nm, from ε∞ in a finite field, with that spectrum's dispersion.", "check_against_measurements": {"summary": "Against measurements on dense films and bulk glasses of oxides and oxynitrides, this method's mean error, and its root-mean-square error in a change, were: density 1% low and 5% (45 cases); Young's modulus 18% low and 21% (29 cases); index 1% high and 3% (34 cases); dielectric constant κ 3% low and 37% (76 cases); Tauc gap 13% low and 23% (31 cases, and 1 with no value). Over amorphous materials of all sorts, they were 1% high and 2% for 50 bond lengths, and 1% high and 13% for 53 coordination numbers. No formation energy or thermal conductivity was compared.", "properties": {"density": {"bar": "met", "least_change_taken_as_resolved": "12%"}, "Young's modulus": {"bar": "missed, with an error in a change of 21% (23% among films), against a bar of 11% and 64% for predicting no change", "least_change_taken_as_resolved": "26%"}, "refractive index": {"bar": "missed, with an error in a change of 4.1% among films, against a bar of 3.5% and 19% for predicting no change", "least_change_taken_as_resolved": "7%"}, "dielectric constant κ": {"bar": "missed, with an error in a change of 37% (45% among films), against a bar of 15% and 90% for predicting no change", "least_change_taken_as_resolved": "57%"}, "Tauc gap": {"bar": "missed, with an error in a change of 23%, against a bar of 9% and 39% for predicting no change", "least_change_taken_as_resolved": "26%"}, "mean bond length": {"bar": "missed, with an error in a change of 2.7% among films, against a bar of 2% and 22% for predicting no change", "least_change_taken_as_resolved": "4%"}, "mean coordination number": {"bar": "missed, with an error in a change of 13% (15% among films), against a bar of 10% and 69% for predicting no change", "least_change_taken_as_resolved": "17%"}}}, "atoms_in_the_cell": {"Hf": 17, "O": 68, "Ti": 17}, "density_g_per_cm3": 6.614, "youngs_modulus_gpa": 119.495, "mean_coordination": 5.971, "mean_bond_length_angstrom": 2.025, "formation_energy_ev_per_atom": -3.521, "static_dielectric_constant": 21.664, "refractive_index": 2.203, "tauc_gap_ev": 4.356, "bulk_modulus_gpa": 86.146, "shear_modulus_gpa": 47.089, "electronic_dielectric_constant": 4.643, "hse06_gap_between_levels_at_gamma_ev": 4.388, "failures": [], "structure_from_the_learned_potential": {"cubic_cell_side_angstrom": 10.798, "positions_angstrom": {"Hf": [[1.36, 6.875, 8.81], [9.203, 4.318, 1.447], [3.199, 0.79, 1.137], [2.916, 0.498, 6.08], [4.485, 5.69, 3.232], [3.57, 8.901, 3.373], [4.746, 3.281, 5.691], [0.608, 9.745, 2.358], [7.341, 3.738, 7.813], [8.537, 8.087, 1.438], [5.659, 6.556, 7.907], [2.455, 6.377, 5.799], [7.538, 6.556, 4.974], [4.418, 7.941, 0.067], [8.932, 1.093, 2.187], [9.058, 6.23, 9.603], [1.34, 6.514, 1.311]], "O": [[6.324, 3.678, 9.64], [8.45, 6.133, 0.827], [2.685, 9.5, 5.193], [3.784, 7.209, 4.476], [5.343, 8.46, 8.944], [6.273, 5.243, 4.032], [6.329, 2.592, 4.29], [5.397, 9.688, 3.568], [3.625, 7.258, 7.477], [0.228, 6.329, 10.431], [4.625, 10.409, 7.05], [7.408, 0.198, 3.132], [1.682, 2.629, 3.995], [0.385, 4.597, 1.895], [3.376, 4.017, 9.707], [5.016, 1.106, 2.439], [9.741, 2.282, 0.721], [10.727, 0.731, 3.116], [7.881, 4.465, 5.863], [1.217, 7.773, 6.843], [8.218, 7.685, 3.408], [9.343, 3.408, 7.85], [4.432, 9.903, 0.935], [6.26, 2.211, 7.008], [2.761, 5.346, 2.157], [2.076, 10.229, 7.659], [9.96, 9.507, 7.074], [8.821, 8.234, 9.975], [1.852, 5.253, 7.496], [4.951, 2.459, 0.521], [6.662, 8.694, 1.04], [8.94, 5.079, 3.424], [4.548, 7.378, 2.029], [5.42, 4.725, 1.522], [9.408, 6.851, 5.598], [7.624, 3.113, 2.123], [4.374, 1.309, 5.025], [0.475, 8.763, 9.258], [0.775, 2.993, 8.76], [3.038, 9.127, 9.68], [3.566, 4.828, 5.214], [2.072, 8.245, 2.135], [7.508, 5.786, 8.402], [2.52, 10.668, 2.822], [4.122, 3.509, 3.295], [9.477, 9.961, 1.54], [2.24, 2.543, 1.278], [0.137, 3.541, 5.777], [0.842, 0.643, 5.762], [10.364, 5.966, 8.08], [1.409, 10.5, 0.59], [2.692, 1.147, 9.778], [9.253, 4.243, 10.189], [5.481, 0.761, 9.207], [10.391, 0.44, 9.322], [9.161, 2.31, 4.051], [8.006, 1.976, 9.193], [5.22, 6.19, 10.007], [6.905, 10.763, 5.775], [2.659, 6.837, 10.536], [6.406, 7.398, 6.302], [7.73, 10.27, 8.33], [0.117, 8.948, 4.364], [7.213, 0.668, 0.719], [1.039, 6.288, 4.363], [3.26, 2.418, 7.068], [10.507, 7.603, 2.096], [5.453, 4.665, 7.137]], "Ti": [[10.265, 7.162, 4.095], [6.127, 10.273, 1.757], [2.613, 2.683, 8.825], [5.57, 2.913, 2.36], [0.673, 9.372, 6.141], [9.364, 9.695, 8.799], [7.956, 3.722, 4.204], [6.358, 0.365, 7.496], [3.844, 9.047, 8.05], [1.981, 3.682, 2.542], [6.407, 1.764, 10.245], [0.185, 1.968, 4.678], [0.165, 4.25, 7.383], [9.729, 2.447, 9.585], [4.957, 4.434, 10.571], [1.364, 10.324, 9.54], [6.023, 0.527, 4.365]]}}, "structure_relaxed_by_dft": {"cubic_cell_side_angstrom": 10.741, "positions_angstrom": {"Hf": [[1.38, 6.814, 8.753], [9.167, 4.292, 1.425], [3.18, 0.803, 1.126], [2.869, 0.495, 6.012], [4.471, 5.662, 3.242], [3.576, 8.873, 3.314], [4.7, 3.249, 5.642], [0.603, 9.677, 2.346], [7.294, 3.721, 7.774], [8.48, 8.048, 1.402], [5.612, 6.518, 7.874], [2.451, 6.387, 5.75], [7.475, 6.594, 4.949], [4.433, 7.933, 0.077], [8.902, 1.097, 2.156], [9.017, 6.179, 9.544], [1.352, 6.456, 1.294]], "O": [[6.253, 3.663, 9.589], [8.408, 6.092, 0.819], [2.627, 9.432, 5.145], [3.801, 7.203, 4.468], [5.337, 8.428, 8.892], [6.277, 5.225, 4.012], [6.341, 2.571, 4.286], [5.417, 9.627, 3.593], [3.573, 7.216, 7.479], [0.248, 6.211, 10.36], [4.598, 10.374, 6.993], [7.396, 0.209, 3.131], [1.732, 2.55, 4.048], [0.396, 4.556, 1.918], [3.31, 4.031, 9.666], [5.008, 1.095, 2.43], [9.72, 2.27, 0.697], [10.67, 0.708, 3.122], [7.867, 4.477, 5.841], [1.186, 7.721, 6.795], [8.123, 7.687, 3.372], [9.294, 3.342, 7.774], [4.37, 9.814, 1.061], [6.196, 2.203, 6.972], [2.78, 5.286, 2.135], [2.071, 10.18, 7.612], [9.859, 9.409, 7.032], [8.789, 8.174, 9.933], [1.849, 5.202, 7.428], [4.882, 2.435, 0.525], [6.6, 8.667, 0.983], [8.934, 5.121, 3.403], [4.543, 7.327, 2.029], [5.389, 4.677, 1.535], [9.359, 6.796, 5.55], [7.579, 3.122, 2.082], [4.368, 1.272, 4.984], [0.51, 8.694, 9.225], [0.746, 3.001, 8.713], [3.078, 9.161, 9.668], [3.533, 4.825, 5.17], [2.064, 8.184, 2.129], [7.458, 5.756, 8.348], [2.5, 10.631, 2.827], [4.146, 3.474, 3.349], [9.43, 9.908, 1.511], [2.214, 2.535, 1.336], [0.098, 3.552, 5.694], [0.778, 0.617, 5.764], [10.301, 5.945, 8.003], [1.402, 10.461, 0.591], [2.665, 1.178, 9.725], [9.141, 4.193, 10.11], [5.417, 0.737, 9.185], [10.336, 0.433, 9.251], [9.14, 2.358, 3.948], [7.925, 1.946, 9.109], [5.203, 6.159, 9.969], [6.941, 10.707, 5.789], [2.663, 6.834, 10.478], [6.341, 7.416, 6.288], [7.679, 10.199, 8.344], [0.086, 8.852, 4.31], [7.177, 0.679, 0.726], [1.057, 6.222, 4.283], [3.217, 2.406, 7.002], [10.442, 7.541, 2.044], [5.414, 4.647, 7.07]], "Ti": [[10.195, 7.022, 4.019], [6.112, 10.23, 1.789], [2.575, 2.698, 8.754], [5.574, 2.893, 2.363], [0.625, 9.299, 6.061], [9.317, 9.621, 8.754], [7.928, 3.765, 4.193], [6.332, 0.367, 7.487], [3.837, 9.03, 8.013], [1.968, 3.665, 2.606], [6.352, 1.761, 10.202], [0.172, 1.939, 4.649], [0.145, 4.251, 7.301], [9.672, 2.407, 9.496], [4.896, 4.42, 10.528], [1.38, 10.27, 9.485], [6.029, 0.515, 4.389]]}}, "run_times": ["melt and quench on the learned potential PET-MAD-S 1.6, 6 runs (102 atoms): 5,687 to 14,822 s each on 4 vCPUs (Intel Xeon).", "r²SCAN+rVV10 relaxation in VASP, 6 runs (102 atoms): 399 to 1,999 s each on 16 vCPUs (AMD EPYC, Intel Xeon).", "r²SCAN response to a field in VASP, 4 runs (102 atoms): 1,159 to 2,016 s each on 16 vCPUs (AMD EPYC, Intel Xeon).", "r²SCAN+rVV10 force constants in VASP, 4 runs (102 atoms): 757 to 1,000 s each on 16 vCPUs (AMD EPYC, Intel Xeon).", "r²SCAN+rVV10 elastic constants in VASP, 6 runs (102 atoms): 985 to 2,666 s each on 16 vCPUs (AMD EPYC, Intel Xeon).", "HSE06 levels in VASP, 4 runs (102 atoms): 201 to 255 s each on 16 vCPUs (AMD EPYC, Intel Xeon).", "r²SCAN optical spectrum in VASP, 4 runs (102 atoms): 689 to 934 s each on 16 vCPUs (AMD EPYC, Intel Xeon)."]}